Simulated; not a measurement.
{"film": "amorphous In–Ga oxide (In:Ga = 1:1)", "defect": "one H in an oxygen vacancy", "method": "Plane-wave PAW DFT in VASP 6.6.1, with the potentials In_d, Ga_d_GW, Zn, O and H, at 450 eV, in a periodic amorphous cell of about 72 metal atoms, made self-consistent at the one k-point (¼, ¼, ¼). Each run begins with a rough one in PBEsol, which in a charged cell gives a BRMIX warning, as it starts from neutral atoms. Every run is a single point at a structure that r²SCAN relaxed in our DFT code, in a cell that a learned potential had quenched. A defect's structure is a minimum from a search about one site. It needn't be the lowest there, nor its charge the stable one. The cell has one defect for about 100 O, and a uniform background cancels any charge. Its O are matched to the perfect film's by the least movement, which also names any vacant site, and a distance from the defect is from the nearest of that site and its H. r²SCAN and LAK are meta-GGAs, and HSE06 is a screened hybrid. A quadrupole coupling, as NMR sees it, is C_Q = eQV_zz/h, where V_zz is the largest principal value in size of the electric field gradient at the nucleus, with the atoms at rest and no spin. η is that tensor's asymmetry, from 0 to 1, and near 1 the sign of C_Q means little. Q is 2.85783 for ²H, −25.58 for ¹⁷O, 772 for ¹¹⁵In, 107 for ⁷¹Ga and 122 for ⁶⁷Zn, in mb (Pyykkö, Mol. Phys. 116, 1328, 2018), the last good to 8%. The cores are frozen, so their polarisation is left out. The atoms described are any H, any hydroxyl's O, the nearest metal to any H on metal and, where electrons are trapped, the nearby metal or pair of metals whose spheres gain most s electrons in r²SCAN. Beside an H, those must also match the metals that hold the electrons in our DFT code. If that leaves no O or no metal, the most changed one is added, which is that within 4 Å whose 1s level the defect moves most, up or down. In, Ga and Zn count as bonded to O within 2.65, 2.35 and 2.5 Å, and to H within 2.45, 2.2 and 2.25, and H to O within 1.3.", "film's_making": "The film is modelled by 8 cubic, periodic and stoichiometric cells of 180 atoms, with no surface and no hydrogen of their own. A learned potential cooled each from a melt, at 10 K/ps from 1,900 to 700 K, at no pressure. r²SCAN relaxed the cells to zero pressure, though a cube keeps a shear stress of about 1 GPa, and aged them: it put a vacancy (neutral, and +2) or a proton at each O, or a hydride beside each metal atom, relaxed, undid that and relaxed again, and kept any form that was over 0.04 eV lower with no O–O or metal–metal bond. A wider search can still find lower ones. A sputtered or ALD film isn't made so, and its structure may differ.", "known_errors": "Against PySCF's r²SCAN with all electrons in 11 small molecules, the gradients at In, Ga and Zn were on average 10 to 12% too small with the usual potentials, and 2 to 4% with semicore ones, which free the next s and p shells. With either they were about 4% too small at O, and 3% too large at H. In four cells of amorphous InGaZnO₄, semicore potentials raised In's by 10%, Ga's by 9% and Zn's by 4%. No value here is corrected for that. In five defects' cells with the usual potentials, a cutoff of 600 eV or four k-points moved an element's in r²SCAN by under 1% on average. No larger cell was tried, and no second code has repeated a film.", "lab_check": "Against seven measured couplings of Zn, Ga and O in crystalline oxides and hydroxides, r²SCAN's median miss was 20%, which misses our bar of 15%, LAK's 20% and HSE06's 18%. r²SCAN's were 20 to 26% too small at three Ga, 43% at the one Zn, and up to 17% too large at three O. With semicore potentials, which we tried afterwards, its median miss was 18%. We found none at In or H, or in a film.", "series": "Quadrupole couplings: single H atoms in oxygen vacancies in amorphous In–Ga oxide (In:Ga = 1:1)", "cell": {"name": "cell 6, site 76", "atoms_with_no_defect": "In36 Ga36 O108", "side_Å": 13.23, "film's_density_g/cm³": 6.02}, "charge": "−1", "hydrogen_is": "H on metal", "metals_about_the_vacant_site_in_the_perfect_film": "InGa2", "atoms_within_4_Å_of_the_defect_or_described_below,_by_their_numbers_in_this_cell,_xyz_in_Å": "the vacant site: 4.33 0.22 -0.20; H 179: 0.00 0.00 0.00; Ga 50: 4.98 1.35 0.77; Ga 53: 3.97 -1.34 0.26; Ga 40: 0.50 1.09 1.19; In 26: 5.06 0.32 -1.82; O 154: 2.52 -0.12 0.18; In 27: -0.23 -1.46 -1.39; Ga 58: 1.99 0.90 -1.28; O 96: 1.17 2.24 -0.27; O 112: -1.25 1.24 1.86; O 148: -2.21 -1.04 -0.88; O 175: 0.79 -0.39 2.50; O 147: 0.85 -0.03 -2.52; O 83: 0.64 -2.63 0.08; O 73: 4.48 0.81 2.47; O 89: 4.31 2.98 0.26; O 106: 3.22 1.21 -2.58; O 159: 5.65 -1.97 1.01; O 126: -1.40 1.78 -1.76; Ga 36: -2.67 0.72 -1.01; Ga 41: 1.34 -2.01 1.74; O 115: 3.67 -2.53 -1.19; O 101: -6.41 1.46 0.94; O 125: 6.59 1.61 -2.20; In 5: -1.40 -0.51 3.02; O 131: 3.12 -2.46 1.56; O 86: -6.41 -1.35 -2.03; O 81: -1.91 -2.29 1.91; O 164: 1.58 2.27 2.23; O 155: 4.61 -0.92 -3.61; In 22: -0.33 3.50 -1.10; Ga 49: -2.89 -2.38 0.25; O 160: -3.56 1.44 0.41; In 9: -0.31 1.44 -3.65", "about_this_form": ["A wider search in r²SCAN has since found a lower form at this site and charge.", "Its H is bonded as at charge +1, and metals nearby trap the two further electrons. Except in Ga-rich films with no In, such forms nearly always lie over their site's form at +1 in HSE06, even with the Fermi level at the conduction edge."], "nuclei": [{"nucleus": "²H of atom 179", "is": "an H on metal", "neighbours_(and_how_many_O_each_metal_has)": "Ga at 1.69 Å (4 O), In at 2.03 Å (4 O); nearest O at 2.53 and 2.54 Å", "C_Q_MHz": {"r²SCAN": 0.073, "LAK": 0.076, "HSE06": 0.076}, "η": {"r²SCAN": 0.07, "LAK": 0.07, "HSE06": 0.07}}, {"nucleus": "¹⁷O of atom 147", "is": "the most changed O within 4 Å", "neighbours_(and_how_many_O_each_metal_has)": "Ga at 1.93 Å (4 O), In at 2.12 Å (4 O), In at 2.18 Å (5 O), In at 2.42 Å (6 O)", "from_the_defect_Å": 2.65, "in_the_perfect_film": "Ga at 1.99 Å (5 O), In at 2.11 Å (5 O), In at 2.13 Å (5 O), In at 2.26 Å (6 O)", "moved_from_there_Å": 0.38, "in_the_perfect_film_in_r²SCAN": {"C_Q_MHz": -1.94, "η": 0.3}, "C_Q_MHz": {"r²SCAN": 3.13, "LAK": 2.95, "HSE06": 3.24}, "η": {"r²SCAN": 0.28, "LAK": 0.24, "HSE06": 0.32}}, {"nucleus": "⁷¹Ga of atom 40", "is": "the nearest metal to an H on metal", "neighbours": "O at 1.88, 1.91, 1.98 and 1.99 Å; H at 1.69 Å; nearest metal Ga at 2.89 Å", "from_the_defect_Å": 1.69, "in_the_perfect_film": "O at 1.87, 1.88, 1.88, 2.00 and 2.05 Å; nearest metal Ga at 2.94 Å", "moved_from_there_Å": 0.14, "in_the_perfect_film_in_r²SCAN": {"C_Q_MHz": 17.4, "η": 0.58}, "C_Q_MHz": {"r²SCAN": 19.9, "LAK": 20.0, "HSE06": 20.2}, "η": {"r²SCAN": 0.84, "LAK": 0.84, "HSE06": 0.82}}, {"nucleus": "¹¹⁵In of atom 26", "is": "a metal with a share of the trapped electrons", "neighbours": "O at 2.04, 2.17, 2.22 and 2.44 Å; nearest metal Ga at 2.79 Å", "from_the_defect_Å": 1.78, "in_the_perfect_film": "O at 2.01, 2.07, 2.10, 2.12 and 2.51 Å; nearest metal Ga at 3.28 Å", "moved_from_there_Å": 0.41, "s_electrons_gained_in_r²SCAN": 0.12, "in_the_perfect_film_in_r²SCAN": {"C_Q_MHz": -251, "η": 0.7}, "C_Q_MHz": {"r²SCAN": 230, "LAK": 238, "HSE06": 248}, "η": {"r²SCAN": 0.56, "LAK": 0.63, "HSE06": 0.6}}, {"nucleus": "⁷¹Ga of atom 50", "is": "a metal with a share of the trapped electrons", "neighbours": "O at 1.83, 1.85 and 1.85 Å; nearest metal In at 2.79 Å", "from_the_defect_Å": 1.63, "in_the_perfect_film": "O at 1.81, 1.83, 1.83 and 1.88 Å; nearest metal Ga at 2.97 Å", "moved_from_there_Å": 0.29, "s_electrons_gained_in_r²SCAN": 0.05, "in_the_perfect_film_in_r²SCAN": {"C_Q_MHz": -14.1, "η": 0.72}, "C_Q_MHz": {"r²SCAN": 12.2, "LAK": 11.1, "HSE06": 12.7}, "η": {"r²SCAN": 0.87, "LAK": 0.97, "HSE06": 0.88}}], "other_atoms_within_4_Å": {"columns": "the atom (and its neighbours), its distance from the defect in Å, C_Q in MHz in the perfect film in r²SCAN, the same here in r²SCAN, LAK and HSE06, and η here in r²SCAN", "rows": ["Ga 53 (4 O) 1.66 15.2 -14.2 -14.1 -15.0 0.33", "O 154 (Ga2, was InGa2) 1.87 3.07 -4.85 -4.64 -5.06 0.70", "In 27 (4 O and 1 H, was 5 O) 2.03 181 106 105 113 0.94", "Ga 58 (4 O, was 5 O) 2.53 -23.2 -19.7 -19.6 -20.6 0.61", "O 96 (In2Ga2) 2.54 1.54 -2.64 -2.55 -2.68 0.94", "O 112 (InGa2) 2.56 5.93 6.18 5.76 6.44 0.15", "O 148 (InGa2) 2.60 5.08 4.54 4.22 4.77 0.37", "O 175 (In2Ga2) 2.65 2.94 2.37 2.23 2.48 0.64", "O 83 (InGa2) 2.71 5.94 6.15 5.79 6.35 0.52", "O 73 (In2Ga) 2.74 4.23 4.37 3.99 4.65 0.77", "O 89 (InGa2) 2.80 4.59 4.97 4.57 5.21 0.78", "O 106 (In2Ga) 2.80 4.26 3.52 3.24 3.65 0.77", "O 159 (In2Ga) 2.83 3.88 4.49 4.18 4.64 0.54", "O 126 (In2Ga) 2.87 3.66 4.29 4.04 4.45 0.65", "Ga 36 (4 O) 2.94 11.2 9.7 9.9 10.2 0.31", "Ga 41 (4 O) 2.98 -6.6 -11.9 -12.0 -12.3 0.32", "O 115 (InGa2) 3.00 4.49 4.69 4.36 4.88 0.55", "O 101 (InGa2) 3.01 5.38 5.54 5.18 5.69 0.25", "O 125 (In3) 3.32 5.44 4.64 4.27 4.86 0.28", "In 5 (5 O) 3.36 -198 -223 -219 -238 0.81", "O 131 (InGa2) 3.43 5.08 3.85 3.61 4.04 0.76", "O 86 (In3Ga) 3.47 -3.84 -4.25 -4.05 -4.41 0.42", "O 81 (InGa2) 3.54 5.65 5.69 5.38 5.88 0.28", "O 164 (In2Ga) 3.55 4.47 4.89 4.52 5.07 0.56", "O 155 (In4) 3.61 0.61 -0.91 -0.77 -1.05 0.84", "In 22 (6 O) 3.68 262 188 186 197 0.25", "Ga 49 (5 O) 3.75 -11.5 13.2 13.2 13.5 0.67", "O 160 (InGa2) 3.86 3.71 3.87 3.54 4.08 0.50", "In 9 (5 O) 3.93 -303 190 188 201 0.90"]}, "run_times": ["r²SCAN ground state, with core levels and field gradients, in VASP, 2 runs (180 atoms): 664 to 886 s each on 16 vCPUs (AMD EPYC).", "LAK ground state, with core levels and field gradients, in VASP (180 atoms): 732 s on 16 vCPUs (AMD EPYC).", "HSE06 ground state, with core levels and field gradients, in VASP (180 atoms): 4,802 s on 16 vCPUs (Intel Xeon)."]}